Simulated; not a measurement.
{"material": "Gd on ZnTe(110)", "family": "semiconductors under one contact", "design": {"semiconductor": "ZnTe", "face": "(110)", "contact": "Gd"}, "name": "Gd on ZnTe(110)", "semiconductor": "ZnTe", "semiconductor_face": "(110)", "contact": "Gd", "contact_structure": "hcp", "contact_space_group": "P6_3/mmc", "spin": "none, so any magnetic order is left out", "terminating_element": null, "segregated_element": null, "method": "Periodic cells of alternating semiconductor and contact, each with two interfaces and its own orientation of the contact, which takes the strain. The learned potential PET-MAD chose each cell's endings and arrangement. Our DFT code then relaxed all but the semiconductor's middle in r²SCAN (PAW, 480 eV). A barrier joins r²SCAN's Fermi level to the bulk's HSE06 band edges through the electrostatic potential in that middle, with spin–orbit coupling in the valence edge. It and the interface energy are means of the cell's two interfaces. The interface energy is against the bulk semiconductor and the strained contact, whose strain energy is the learned potential's, at the chemical potentials given, which are in the middle of any range that is left free, and against the pure element for any added atoms. That with no reservoir has each cell at the potentials that favour it least, of those that the two crystals allow. A relaxation has settled once its forces are under 0.12 eV/Å and the next step promises under 0.03 eV, or once they are under 0.35 eV/Å and two steps have gained under 0.03 eV.", "check_against_measurements": {"summary": "The calculated electron barriers were compared with 84 published values, for cleanly laid metals and a few silicides on 16 semiconductors, and their difference between two semiconductors under one contact was 0.42 eV off (root mean square), or 0.38 eV without two partly finished cases. Diamond, SiC, GaN and ZnO were then set aside, as their barriers had been 0.6 to 1.2 eV off in separate checks of changing the contact, and on the other eleven it was 0.30 eV off, against 0.58 eV for predicting none, with barriers that were 0.16 eV too low on average, and nearly 0.4 eV on ZnS, ZnTe and CdTe. The difference between two contacts on one III–V crystal was worse than predicting none, and so was that between two nitrides or other such compounds on Si or Ge. On Ge, counting a later comparison, six of the seven contacts that were calculated under 0.35 eV measure 0.49 to 0.60. The ordered alloys, InAs, GaSb, AlSb, AlP, BP, BAs, BeTe, CdSe, the polar faces of CdS, compound contacts on any of these but Si and Ge, hole barriers, interface energies and the effect of changing the face are unchecked.", "properties": {"electron barrier": {"bar": "missed, with an error in a change of 0.42 eV, against a bar of 0.40 and 1.50 for predicting no change, once two partly finished cases are counted", "least_change_taken_as_resolved": "0.45 eV"}}, "failed": {"a barrier's change between two contacts on one III–V crystal": "an error in a change of 0.22 eV, against a bar of 0.40 and 0.17 for predicting no change", "a barrier's change between two nitrides or other such compounds on Si or Ge": "an error in a change of 0.36 eV, against a bar of 0.40 and 0.26 for predicting no change"}}, "known_limit": "Where our DFT code holds a lanthanide's 4f shell in the core, it uses pslibrary's PAW files with an added f projector. That projector was set by agreement with VASP, so a repeat in VASP isn't wholly independent.", "notes": ["the 4f electrons of Gd are held in the core, as for a trivalent atom", "every interface is clean and at 0 K; the search lets the outer 3 to 4 Å of each crystal mix, which for a reactive metal can take up most or all of the contact, as that may be only 11 Å thick", "the search is short and can miss the lowest arrangement, and the barriers have no image lowering or band bending", "the k-mesh is shifted to leave out the zone's centre, so states at a band's very edge aren't sampled; a negative barrier means that the Fermi level lies in the band, and its size is rough", "VASP supplied the band edges' small steps from the k-mesh to the true extrema, and the spin–orbit shift", "the learned potential was given Y in place of Gd"], "caution": "Some of these results are doubtful; see the notes after them.", "electron_barrier_eV": 0.7, "hole_barrier_eV": 1.26, "hse06_band_gap_eV": 1.96, "interface_energy_J_per_m2": -2.41, "interface_energy_with_no_reservoir_J_per_m2": -2.1, "values_are": "means over the cells", "cells_without_a_result": 0, "barrier_standard_error_eV": 0.1, "barrier_standard_error_is": "from the 0.14 eV by which such a contact's cells usually scatter", "chemical_potentials_against_the_elements_eV": {"Zn": -0.57, "Te": -0.57, "Gd": 0.0}, "cells": [{"contact_face": "(10-10)", "contact_strains_percent": [2.1, -6.7], "area_angstrom2": 79.3, "formula": "Gd36Te42Zn34", "electron_barrier_eV": 0.74, "hole_barrier_eV": 1.22, "interface_energy_J_per_m2": -2.59, "rough_electron_barriers_at_the_semiconductors_upper_and_lower_faces_from_the_field_in_its_middle_eV": [0.55, 0.93], "depth_of_the_deepest_atom_whose_bonding_differs_from_the_bulks_angstrom": 4.2, "k_mesh": [4, 4, 1], "largest_force_eV_per_angstrom": 0.179, "relaxation_settled": false, "thickest_mixed_layer_angstrom": 7.0, "contact_atoms": 36, "contact_atoms_over_3.6_angstrom_from_the_semiconductors": 8, "structure_from_the_learned_potential": {"lattice_angstrom": [[4.324, 6.115, 0.0], [-8.647, 6.115, 0.0], [1.616, -2.435, 41.912]], "species": ["Gd", "Gd", "Gd", "Gd", "Zn", "Zn", "Te", "Gd", "Gd", "Te", "Te", "Gd", "Gd", "Gd", "Te", "Te", "Te", "Zn", "Zn", "Gd", "Gd", "Te", "Zn", "Gd", "Te", "Te", "Te", "Zn", "Te", "Te", "Zn", "Zn", "Te", "Zn", "Te", "Te", "Te", "Zn", "Zn", "Zn", "Te", "Te", "Te", "Zn", "Zn", "Zn", "Te", "Te", "Te", "Zn", "Zn", "Zn", "Te", "Te", "Te", "Zn", "Zn", "Zn", "Te", "Te", "Te", "Zn", "Zn", "Zn", "Te", "Te", "Te", "Zn", "Zn", "Zn", "Zn", "Zn", "Zn", "Te", "Te", "Te", "Te", "Te", "Zn", "Te", "Gd", "Gd", "Gd", "Gd", "Zn", "Zn", "Te", "Te", "Zn", "Te", "Te", "Te", "Gd", "Gd", "Gd", "Gd", "Gd", "Gd", "Gd", "Gd", "Gd", "Gd", "Gd", "Gd", "Gd", "Gd", "Gd", "Gd", "Gd", "Gd", "Gd", "Gd"], "cartesian_positions_angstrom": [[-1.001, 1.998, -19.981], [-3.196, 8.177, -18.817], [-5.256, 5.441, -18.818], [1.194, 5.261, -19.614], [-0.823, 3.413, -17.438], [2.145, 7.379, -17.361], [-1.728, 9.695, -16.678], [-5.881, 6.147, -14.842], [0.491, 5.58, -15.833], [-3.054, 6.091, -16.4], [-5.935, 9.272, -15.24], [-3.313, 3.155, -15.337], [-0.154, 1.767, -15.087], [-2.955, 8.477, -14.255], [2.014, 6.687, -13.234], [-0.881, 4.113, -13.484], [-5.024, 3.968, -12.903], [-4.238, 11.239, -14.301], [-0.683, 7.117, -13.367], [2.011, 3.846, -12.107], [-2.641, 5.486, -11.562], [-4.665, 7.659, -11.873], [-7.846, 6.722, -12.348], [-2.356, 9.196, -10.443], [-4.404, 11.344, -10.19], [-0.098, 4.726, -9.857], [-4.308, 4.515, -9.278], [-2.048, 3.279, -9.02], [-6.477, 7.873, -7.726], [-2.201, 7.722, -7.703], [-0.084, 6.114, -7.543], [-8.425, 6.169, -7.545], [2.206, 7.456, -7.43], [-4.439, 6.356, -7.32], [-4.324, 4.586, -5.405], [-4.324, 10.701, -5.405], [0.0, 4.586, -5.405], [-2.162, 9.172, -5.405], [-6.486, 9.172, -5.405], [-2.162, 3.057, -5.405], [-2.162, 7.643, -3.243], [-6.486, 7.643, -3.243], [-2.162, 1.529, -3.243], [-4.324, 6.115, -3.243], [-8.647, 6.115, -3.243], [0.0, 6.115, -3.243], [-4.324, 4.586, -1.081], [-4.324, 10.701, -1.081], [0.0, 4.586, -1.081], [-2.162, 9.172, -1.081], [-6.486, 9.172, -1.081], [-2.162, 3.057, -1.081], [-2.162, 7.643, 1.081], [-6.486, 7.643, 1.081], [-2.162, 1.529, 1.081], [-4.324, 6.115, 1.081], [-8.647, 6.115, 1.081], [0.0, 6.115, 1.081], [-4.324, 4.586, 3.243], [-4.324, 10.701, 3.243], [0.0, 4.586, 3.243], [-2.162, 9.172, 3.243], [-6.486, 9.172, 3.243], [-2.162, 3.057, 3.243], [-2.162, 7.643, 5.405], [-6.486, 7.643, 5.405], [-2.162, 1.529, 5.405], [-4.324, 6.115, 5.405], [-8.647, 6.115, 5.405], [0.0, 6.115, 5.405], [-2.138, 3.139, 7.551], [-2.242, 9.175, 7.508], [-6.421, 9.177, 7.481], [0.068, 4.592, 7.54], [-4.366, 4.548, 7.552], [-4.339, 10.784, 7.71], [-2.169, 7.667, 9.802], [-6.407, 7.522, 9.595], [0.422, 5.934, 9.808], [-2.177, 3.003, 10.555], [-4.152, 5.534, 10.376], [-4.473, 9.716, 10.587], [0.319, 1.496, 11.968], [-0.144, 7.72, 12.154], [2.182, 5.658, 11.787], [-0.046, 4.482, 11.8], [-2.034, 10.692, 12.28], [-5.419, 8.537, 13.29], [0.944, 4.611, 14.071], [-1.85, 6.108, 14.316], [-3.918, 2.967, 14.835], [-9.135, 7.455, 14.844], [-4.904, 5.863, 14.766], [-2.752, 8.984, 14.816], [0.943, 6.494, 16.444], [-1.38, 3.762, 16.458], [-6.37, 8.99, 16.263], [-7.884, 5.655, 16.772], [-2.941, 6.867, 17.632], [-5.026, 3.764, 17.636], [-3.438, 7.225, 21.084], [1.027, 4.1, 19.346], [-5.636, 4.097, 20.901], [-1.1, 1.018, 19.316], [-6.163, 7.028, 19.24], [-2.382, 4.205, 19.915], [-4.24, 9.761, 19.134], [-0.185, 7.229, 19.92], [-5.183, 6.007, 23.851], [-0.415, 2.697, 22.471], [-2.727, 8.986, 24.328], [1.742, 5.939, 22.639]]}, "structure_relaxed_in_r2scan": {"lattice_angstrom": [[4.324, 6.115, 0.0], [-8.647, 6.115, 0.0], [1.628, -2.384, 41.92]], "species": ["Gd", "Gd", "Gd", "Gd", "Zn", "Zn", "Te", "Gd", "Gd", "Te", "Te", "Gd", "Gd", "Gd", "Te", "Te", "Te", "Zn", "Zn", "Gd", "Gd", "Te", "Zn", "Gd", "Te", "Te", "Te", "Zn", "Te", "Te", "Zn", "Zn", "Te", "Zn", "Te", "Te", "Te", "Zn", "Zn", "Zn", "Te", "Te", "Te", "Zn", "Zn", "Zn", "Te", "Te", "Te", "Zn", "Zn", "Zn", "Te", "Te", "Te", "Zn", "Zn", "Zn", "Te", "Te", "Te", "Zn", "Zn", "Zn", "Te", "Te", "Te", "Zn", "Zn", "Zn", "Zn", "Zn", "Zn", "Te", "Te", "Te", "Te", "Te", "Zn", "Te", "Gd", "Gd", "Gd", "Gd", "Zn", "Zn", "Te", "Te", "Zn", "Te", "Te", "Te", "Gd", "Gd", "Gd", "Gd", "Gd", "Gd", "Gd", "Gd", "Gd", "Gd", "Gd", "Gd", "Gd", "Gd", "Gd", "Gd", "Gd", "Gd", "Gd", "Gd"], "cartesian_positions_angstrom": [[-0.992, 1.95, -20.147], [-3.148, 8.161, -18.862], [-5.265, 5.398, -18.996], [1.193, 5.19, -19.638], [-0.867, 3.347, -17.543], [2.152, 7.329, -17.48], [-1.682, 9.731, -16.717], [-5.878, 6.128, -14.796], [0.268, 5.664, -15.886], [-3.083, 6.112, -16.471], [-5.922, 9.26, -15.338], [-3.266, 3.17, -15.438], [-0.171, 1.709, -15.219], [-2.958, 8.47, -14.302], [2.012, 6.642, -13.361], [-0.84, 4.014, -13.487], [-4.933, 3.881, -12.933], [-4.254, 11.176, -14.18], [-0.675, 7.169, -13.282], [2.061, 3.812, -12.2], [-2.596, 5.459, -11.614], [-4.695, 7.591, -11.867], [-7.874, 6.756, -12.357], [-2.385, 9.245, -10.526], [-4.407, 11.415, -10.187], [-0.068, 4.745, -9.853], [-4.283, 4.498, -9.278], [-2.008, 3.313, -8.989], [-6.472, 7.86, -7.69], [-2.205, 7.746, -7.691], [-0.102, 6.131, -7.569], [-8.431, 6.157, -7.583], [2.203, 7.466, -7.412], [-4.417, 6.346, -7.351], [-4.324, 4.586, -5.405], [-4.324, 10.701, -5.405], [0.0, 4.586, -5.405], [-2.162, 9.172, -5.405], [-6.486, 9.172, -5.405], [-2.162, 3.057, -5.405], [-2.162, 7.643, -3.243], [-6.486, 7.643, -3.243], [-2.162, 1.529, -3.243], [-4.324, 6.115, -3.243], [-8.647, 6.115, -3.243], [0.0, 6.115, -3.243], [-4.324, 4.586, -1.081], [-4.324, 10.701, -1.081], [0.0, 4.586, -1.081], [-2.162, 9.172, -1.081], [-6.486, 9.172, -1.081], [-2.162, 3.057, -1.081], [-2.162, 7.643, 1.081], [-6.486, 7.643, 1.081], [-2.162, 1.529, 1.081], [-4.324, 6.115, 1.081], [-8.647, 6.115, 1.081], [0.0, 6.115, 1.081], [-4.324, 4.586, 3.243], [-4.324, 10.701, 3.243], [0.0, 4.586, 3.243], [-2.162, 9.172, 3.243], [-6.486, 9.172, 3.243], [-2.162, 3.057, 3.243], [-2.162, 7.643, 5.405], [-6.486, 7.643, 5.405], [-2.162, 1.529, 5.405], [-4.324, 6.115, 5.405], [-8.647, 6.115, 5.405], [0.0, 6.115, 5.405], [-2.146, 3.124, 7.579], [-2.226, 9.312, 7.439], [-6.415, 9.128, 7.557], [0.075, 4.559, 7.547], [-4.318, 4.614, 7.591], [-4.368, 10.826, 7.667], [-2.152, 7.788, 9.608], [-6.333, 7.519, 9.648], [0.425, 5.755, 9.918], [-2.214, 2.586, 10.408], [-3.718, 5.422, 10.533], [-4.456, 9.741, 10.584], [0.318, 1.609, 12.036], [-0.381, 7.54, 12.05], [2.154, 5.582, 12.006], [-0.856, 4.624, 11.899], [-2.016, 10.832, 12.212], [-5.518, 8.744, 13.317], [0.651, 4.396, 13.843], [-1.97, 6.167, 14.421], [-3.916, 3.004, 14.587], [-9.115, 7.055, 14.956], [-4.989, 5.928, 14.784], [-2.761, 9.068, 14.776], [0.859, 6.479, 16.051], [-1.391, 3.696, 16.25], [-6.461, 9.084, 16.231], [-7.702, 5.519, 17.027], [-3.025, 6.834, 17.533], [-4.863, 3.7, 17.516], [-3.419, 7.198, 21.097], [1.065, 4.154, 19.325], [-5.678, 4.075, 20.756], [-1.155, 1.056, 19.148], [-6.118, 7.112, 19.2], [-2.351, 4.211, 19.845], [-4.285, 9.63, 19.106], [-0.222, 7.225, 19.765], [-5.192, 5.965, 23.772], [-0.349, 2.75, 22.348], [-2.668, 8.99, 24.278], [1.78, 5.927, 22.409]]}}, {"contact_face": "(0001)", "contact_strains_percent": [-3.8, -5.7], "area_angstrom2": 105.8, "formula": "Gd51Te58Zn54", "electron_barrier_eV": 0.66, "hole_barrier_eV": 1.3, "interface_energy_J_per_m2": -2.24, "k_mesh": [4, 2, 1], "largest_force_eV_per_angstrom": 0.058, "relaxation_settled": true, "thickest_mixed_layer_angstrom": 5.9, "contact_atoms": 51, "contact_atoms_over_3.6_angstrom_from_the_semiconductors": 11, "structure_from_the_learned_potential": {"lattice_angstrom": [[0.0, 6.115, 0.0], [-17.295, 0.0, 0.0], [6.738, 1.623, 44.132]], "species": ["Gd", "Gd", "Gd", "Gd", "Gd", "Gd", "Gd", "Gd", "Gd", "Gd", "Te", "Te", "Te", "Zn", "Gd", "Te", "Gd", "Gd", "Zn", "Gd", "Gd", "Gd", "Gd", "Te", "Gd", "Te", "Zn", "Te", "Gd", "Zn", "Zn", "Gd", "Te", "Te", "Gd", "Zn", "Zn", "Zn", "Te", "Te", "Te", "Zn", "Te", "Zn", "Te", "Te", "Te", "Zn", "Zn", "Zn", "Te", "Zn", "Te", "Te", "Te", "Te", "Zn", "Zn", "Zn", "Zn", "Te", "Te", "Te", "Te", "Zn", "Zn", "Zn", "Zn", "Te", "Te", "Te", "Te", "Zn", "Zn", "Zn", "Zn", "Te", "Te", "Te", "Te", "Zn", "Zn", "Zn", "Zn", "Te", "Te", "Te", "Te", "Zn", "Zn", "Zn", "Zn", "Te", "Te", "Te", "Te", "Zn", "Zn", "Zn", "Zn", "Te", "Te", "Zn", "Zn", "Zn", "Te", "Te", "Zn", "Zn", "Zn", "Te", "Zn", "Zn", "Te", "Te", "Te", "Te", "Te", "Gd", "Te", "Te", "Gd", "Zn", "Zn", "Zn", "Gd", "Te", "Gd", "Te", "Gd", "Zn", "Zn", "Gd", "Gd", "Gd", "Zn", "Te", "Gd", "Zn", "Gd", "Te", "Te", "Zn", "Gd", "Gd", "Gd", "Gd", "Gd", "Gd", "Gd", "Gd", "Gd", "Gd", "Gd", "Gd", "Gd", "Gd", "Gd", "Gd", "Gd", "Gd", "Gd", "Gd"], "cartesian_positions_angstrom": [[-14.775, 2.678, -19.489], [-6.556, 5.997, -19.329], [-4.579, 2.686, -19.192], [-13.071, 5.463, -19.043], [-9.72, 6.022, -18.317], [-2.984, 5.781, -18.906], [-16.542, 5.837, -19.03], [-1.058, 2.842, -18.898], [-8.057, 2.851, -18.562], [-11.619, 2.705, -17.553], [-5.639, 4.407, -16.896], [-14.51, 1.18, -16.725], [-2.942, 1.6, -16.519], [-8.892, 1.332, -15.925], [-14.816, 4.245, -16.276], [-0.53, 4.653, -16.185], [-11.469, 5.675, -15.586], [-5.986, 1.344, -15.881], [-10.749, 2.712, -14.775], [-8.237, 4.31, -15.098], [-0.12, 1.639, -15.113], [-3.464, 4.078, -14.726], [-13.564, 1.88, -13.847], [-13.716, 4.904, -13.486], [-8.401, 1.245, -12.966], [-5.806, 5.738, -13.298], [-5.863, 2.884, -13.173], [-2.031, 0.082, -13.164], [-16.726, 4.632, -12.946], [-1.892, 2.848, -12.526], [-8.011, 4.169, -12.314], [-10.908, 4.595, -12.158], [-15.988, 1.718, -12.042], [-11.229, 1.567, -11.786], [-4.197, 1.275, -11.255], [-1.053, 0.902, -10.745], [-6.576, 2.966, -10.433], [-2.059, 3.05, -9.885], [-4.285, 4.584, -9.817], [-8.735, 4.626, -9.738], [-12.975, 4.654, -9.745], [-15.107, 3.132, -9.705], [-0.033, 4.721, -9.716], [-10.912, 3.038, -9.444], [-6.439, 1.613, -7.801], [-15.136, 1.554, -7.606], [-2.219, 1.562, -7.57], [-4.371, 6.054, -7.562], [-12.991, 6.092, -7.534], [-8.519, 0.049, -7.511], [-10.786, 1.43, -7.474], [-0.024, 0.094, -7.44], [-12.971, 4.586, -5.405], [-8.647, 4.586, -5.405], [-4.324, 4.586, -5.405], [0.0, 4.586, -5.405], [-10.809, 3.057, -5.405], [-6.486, 3.057, -5.405], [-2.162, 3.057, -5.405], [-15.133, 3.057, -5.405], [-10.809, 1.529, -3.243], [-6.486, 1.529, -3.243], [-2.162, 1.529, -3.243], [-15.133, 1.529, -3.243], [-8.647, 0.0, -3.243], [-4.324, 0.0, -3.243], [0.0, 0.0, -3.243], [-12.971, 0.0, -3.243], [-8.647, 4.586, -1.081], [-4.324, 4.586, -1.081], [0.0, 4.586, -1.081], [-12.971, 4.586, -1.081], [-6.486, 3.057, -1.081], [-2.162, 3.057, -1.081], [-15.133, 3.057, -1.081], [-10.809, 3.057, -1.081], [-6.486, 1.529, 1.081], [-2.162, 1.529, 1.081], [-15.133, 1.529, 1.081], [-10.809, 1.529, 1.081], [-4.324, 0.0, 1.081], [0.0, 0.0, 1.081], [-12.971, 0.0, 1.081], [-8.647, 0.0, 1.081], [-4.324, 4.586, 3.243], [0.0, 4.586, 3.243], [-12.971, 4.586, 3.243], [-8.647, 4.586, 3.243], [-2.162, 3.057, 3.243], [-15.133, 3.057, 3.243], [-10.809, 3.057, 3.243], [-6.486, 3.057, 3.243], [-2.162, 1.529, 5.405], [-15.133, 1.529, 5.405], [-10.809, 1.529, 5.405], [-6.486, 1.529, 5.405], [0.0, 0.0, 5.405], [-12.971, 0.0, 5.405], [-8.647, 0.0, 5.405], [-4.324, 0.0, 5.405], [-12.964, 4.498, 7.476], [-0.022, 4.549, 7.541], [-15.157, 3.067, 7.518], [-10.776, 3.01, 7.556], [-2.187, 3.014, 7.6], [-8.653, 4.564, 7.545], [-4.311, 4.612, 7.637], [-6.477, 3.062, 7.59], [-12.856, 6.076, 9.475], [-0.101, 0.001, 9.581], [-15.123, 1.525, 9.689], [-4.251, 0.109, 9.747], [-8.667, 6.088, 9.667], [-10.805, 1.584, 9.768], [-2.093, 1.687, 9.904], [-6.512, 1.532, 9.808], [-12.958, 4.769, 11.839], [-17.353, 4.882, 12.059], [-13.013, 1.776, 12.0], [-8.805, 4.491, 11.864], [-4.302, 5.066, 12.169], [-16.986, 1.847, 12.199], [-7.339, 2.275, 12.274], [-7.982, 0.23, 13.669], [-10.889, 4.21, 13.786], [-2.222, 5.006, 14.36], [-10.682, 1.213, 13.846], [-5.084, 1.385, 13.993], [-2.024, 1.929, 14.257], [-15.007, 5.008, 14.112], [-14.824, 1.984, 14.14], [-6.408, 4.276, 13.583], [-8.347, 2.703, 15.337], [-12.523, 2.469, 15.955], [-16.759, 1.882, 16.088], [-7.383, 5.479, 15.906], [0.055, 4.925, 16.539], [-10.278, 5.614, 16.309], [-5.065, 4.303, 15.638], [-2.969, 2.77, 17.13], [-5.862, 1.451, 16.975], [-13.349, 5.498, 16.729], [-3.718, 5.645, 17.308], [-8.287, 0.666, 18.841], [-6.487, 4.042, 18.514], [-17.19, 3.347, 19.282], [-10.028, 3.496, 18.999], [-4.753, 1.303, 19.956], [-1.399, 0.418, 18.968], [-11.837, 0.573, 19.242], [-15.3, 0.362, 19.074], [-13.526, 3.544, 19.291], [-3.47, 4.321, 20.169], [-15.259, 2.333, 22.102], [-13.471, 5.492, 22.171], [-1.633, 2.401, 22.12], [-17.174, 5.412, 22.113], [-4.866, 2.985, 23.173], [-3.425, 5.887, 23.145], [-8.068, 2.358, 21.833], [-6.57, 5.434, 21.741], [-11.689, 2.462, 22.275], [-9.99, 5.5, 22.014]]}, "structure_relaxed_in_r2scan": {"lattice_angstrom": [[0.0, 6.115, 0.0], [-17.295, 0.0, 0.0], [6.594, 1.555, 44.265]], "species": ["Gd", "Gd", "Gd", "Gd", "Gd", "Gd", "Gd", "Gd", "Gd", "Gd", "Te", "Te", "Te", "Zn", "Gd", "Te", "Gd", "Gd", "Zn", "Gd", "Gd", "Gd", "Gd", "Te", "Gd", "Te", "Zn", "Te", "Gd", "Zn", "Zn", "Gd", "Te", "Te", "Gd", "Zn", "Zn", "Zn", "Te", "Te", "Te", "Zn", "Te", "Zn", "Te", "Te", "Te", "Zn", "Zn", "Zn", "Te", "Zn", "Te", "Te", "Te", "Te", "Zn", "Zn", "Zn", "Zn", "Te", "Te", "Te", "Te", "Zn", "Zn", "Zn", "Zn", "Te", "Te", "Te", "Te", "Zn", "Zn", "Zn", "Zn", "Te", "Te", "Te", "Te", "Zn", "Zn", "Zn", "Zn", "Te", "Te", "Te", "Te", "Zn", "Zn", "Zn", "Zn", "Te", "Te", "Te", "Te", "Zn", "Zn", "Zn", "Zn", "Te", "Te", "Zn", "Zn", "Zn", "Te", "Te", "Zn", "Zn", "Zn", "Te", "Zn", "Zn", "Te", "Te", "Te", "Te", "Te", "Gd", "Te", "Te", "Gd", "Zn", "Zn", "Zn", "Gd", "Te", "Gd", "Te", "Gd", "Zn", "Zn", "Gd", "Gd", "Gd", "Zn", "Te", "Gd", "Zn", "Gd", "Te", "Te", "Zn", "Gd", "Gd", "Gd", "Gd", "Gd", "Gd", "Gd", "Gd", "Gd", "Gd", "Gd", "Gd", "Gd", "Gd", "Gd", "Gd", "Gd", "Gd", "Gd", "Gd"], "cartesian_positions_angstrom": [[-14.857, 2.743, -19.588], [-6.544, 6.043, -19.441], [-4.591, 2.769, -19.266], [-13.101, 5.554, -19.234], [-9.705, 5.97, -18.374], [-2.914, 5.861, -18.995], [-16.548, 5.88, -19.111], [-1.049, 2.916, -18.958], [-8.083, 2.848, -18.737], [-11.704, 2.769, -17.685], [-5.78, 4.438, -16.959], [-14.469, 1.17, -16.84], [-2.974, 1.653, -16.552], [-8.945, 1.413, -16.003], [-14.82, 4.249, -16.295], [-0.543, 4.687, -16.253], [-11.474, 5.732, -15.696], [-6.01, 1.39, -15.887], [-10.773, 2.833, -14.916], [-8.242, 4.392, -15.093], [-0.138, 1.624, -15.18], [-3.457, 4.277, -14.933], [-13.558, 1.922, -13.911], [-13.675, 4.972, -13.521], [-8.451, 1.363, -13.082], [-5.775, 5.855, -13.255], [-5.792, 2.943, -13.2], [-2.024, 0.097, -13.105], [-16.693, 4.627, -12.963], [-2.065, 2.907, -12.759], [-7.997, 4.269, -12.339], [-10.853, 4.619, -12.214], [-15.955, 1.756, -12.029], [-11.264, 1.601, -11.755], [-4.118, 1.33, -11.08], [-0.966, 1.026, -10.794], [-6.556, 3.023, -10.494], [-1.968, 3.14, -9.996], [-4.225, 4.593, -9.776], [-8.744, 4.582, -9.71], [-12.977, 4.622, -9.734], [-15.11, 3.093, -9.715], [0.048, 4.77, -9.739], [-10.933, 3.002, -9.448], [-6.428, 1.615, -7.788], [-15.137, 1.542, -7.575], [-2.219, 1.594, -7.585], [-4.351, 6.07, -7.556], [-13.0, 6.08, -7.562], [-8.51, 0.044, -7.547], [-10.79, 1.42, -7.45], [-0.06, 0.104, -7.469], [-12.971, 4.586, -5.405], [-8.647, 4.586, -5.405], [-4.324, 4.586, -5.405], [0.0, 4.586, -5.405], [-10.809, 3.057, -5.405], [-6.486, 3.057, -5.405], [-2.162, 3.057, -5.405], [-15.133, 3.057, -5.405], [-10.809, 1.529, -3.243], [-6.486, 1.529, -3.243], [-2.162, 1.529, -3.243], [-15.133, 1.529, -3.243], [-8.647, 0.0, -3.243], [-4.324, 0.0, -3.243], [0.0, 0.0, -3.243], [-12.971, 0.0, -3.243], [-8.647, 4.586, -1.081], [-4.324, 4.586, -1.081], [0.0, 4.586, -1.081], [-12.971, 4.586, -1.081], [-6.486, 3.057, -1.081], [-2.162, 3.057, -1.081], [-15.133, 3.057, -1.081], [-10.809, 3.057, -1.081], [-6.486, 1.529, 1.081], [-2.162, 1.529, 1.081], [-15.133, 1.529, 1.081], [-10.809, 1.529, 1.081], [-4.324, 0.0, 1.081], [0.0, 0.0, 1.081], [-12.971, 0.0, 1.081], [-8.647, 0.0, 1.081], [-4.324, 4.586, 3.243], [0.0, 4.586, 3.243], [-12.971, 4.586, 3.243], [-8.647, 4.586, 3.243], [-2.162, 3.057, 3.243], [-15.133, 3.057, 3.243], [-10.809, 3.057, 3.243], [-6.486, 3.057, 3.243], [-2.162, 1.529, 5.405], [-15.133, 1.529, 5.405], [-10.809, 1.529, 5.405], [-6.486, 1.529, 5.405], [0.0, 0.0, 5.405], [-12.971, 0.0, 5.405], [-8.647, 0.0, 5.405], [-4.324, 0.0, 5.405], [-12.96, 4.498, 7.475], [-0.019, 4.548, 7.524], [-15.153, 3.051, 7.555], [-10.765, 3.009, 7.582], [-2.195, 3.026, 7.605], [-8.645, 4.574, 7.544], [-4.323, 4.614, 7.609], [-6.486, 3.053, 7.611], [-12.861, 6.063, 9.493], [-0.115, 0.004, 9.564], [-15.135, 1.506, 9.696], [-4.287, 0.125, 9.722], [-8.64, 6.06, 9.724], [-10.786, 1.559, 9.761], [-2.117, 1.677, 9.866], [-6.522, 1.565, 9.821], [-12.977, 4.782, 11.869], [-17.287, 4.872, 12.015], [-12.966, 1.796, 12.022], [-8.867, 4.487, 11.898], [-4.301, 5.013, 12.067], [-17.073, 1.835, 12.223], [-7.348, 2.365, 12.301], [-7.974, 0.249, 13.555], [-10.982, 4.256, 13.878], [-2.201, 4.883, 14.262], [-10.758, 1.102, 13.973], [-5.086, 1.373, 13.9], [-2.021, 1.827, 14.404], [-15.024, 5.002, 14.199], [-14.872, 1.995, 14.08], [-6.268, 4.258, 13.676], [-8.377, 2.654, 15.263], [-12.656, 2.418, 16.018], [-16.655, 1.862, 16.148], [-7.238, 5.614, 15.848], [-0.043, 4.893, 16.58], [-10.166, 5.552, 16.458], [-4.994, 4.314, 15.774], [-2.795, 2.999, 17.282], [-5.76, 1.708, 16.902], [-13.335, 5.48, 16.822], [-3.961, 5.747, 17.557], [-8.241, 0.804, 18.86], [-6.744, 4.094, 18.521], [-17.098, 3.358, 19.319], [-10.114, 3.487, 19.185], [-4.809, 1.472, 19.994], [-1.38, 0.367, 19.019], [-11.894, 0.649, 19.316], [-15.265, 0.399, 19.239], [-13.505, 3.547, 19.405], [-3.551, 4.42, 20.304], [-15.268, 2.341, 22.168], [-13.462, 5.52, 22.229], [-1.57, 2.432, 22.062], [-17.186, 5.424, 22.141], [-4.688, 3.127, 23.37], [-3.368, 6.086, 23.111], [-8.063, 2.366, 21.903], [-6.542, 5.405, 21.805], [-11.731, 2.483, 22.345], [-9.947, 5.565, 21.977]]}}], "notes_on_the_results": {"notes": ["in cell 1 the two interfaces together are rich in the semiconductor's anions, as the search could choose among a face's endings and add atoms; a real contact with fewer to draw on could have another barrier", "the relaxation of cell 1 stopped before it had settled, so those values aren't a fully relaxed interface's", "in all of its cells the two crystals have mixed, so the interface isn't abrupt: the barrier there is that of the mixed layer found, and not of the contact's own crystal and face, and the interface energy includes the heat of that reaction, as far as this thin cell and short search let it go", "the search could add or remove atoms at the chemical potentials given, as if from a reservoir, and the interface energy includes what that gained; had the two crystals been their only source, with pure elements left over, the same cells would give −2.10 J/m², or less if those elements reacted in turn", "the calculated gap is 0.2 to 0.4 eV narrower than the measured one"]}, "run_times": ["structure search with the learned potential PET-MAD, 3 runs (112 to 163 atoms): 687 to 1,053 s each on 16 vCPUs (AMD EPYC, Intel Xeon).", "r²SCAN relaxation in our DFT code (112 atoms): 4,215 s on 16 vCPUs (Intel Xeon).", "r²SCAN single point in our DFT code, 2 runs (112 to 163 atoms): 439 to 505 s each on 60 vCPUs (AMD EPYC).", "r²SCAN relaxation in our DFT code (163 atoms): 808 s on 60 vCPUs (AMD EPYC)."]}